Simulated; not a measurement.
{"formula": "MgAuO2", "space_group": "Cmmm", "property": "lattice thermal conductivity", "of": {"temperature_K": 300}, "method": {"name": "the phonons' Boltzmann equation with three-phonon, four-phonon and isotope scattering but none by electrons, and wave-like tunnelling between branches, on forces from r²SCAN", "program": "The DFT code, phono3py 4.13 and FourPhonon 1.3, with our own scripts for the force constants", "known_error": "In our test on six metals, against the lattice's part in published calculations that have the electrons' scattering, three came within 15% and three were about 2 to 4 times too high, and four carbides and nitrides that we checked for their high values were 4 to 9 times too high."}, "notes": ["The conductivity is a mean over directions, for the perfect lattice as it is at 0 K, whether or not that survives to this temperature.", "The force constants were fitted to the forces in 140 randomly displaced supercells, without the long-range forces of Born charges, which need a gap.", "In r²SCAN the crystal has no gap, or one of under 0.1 eV. Heat that electrons carry, which is most of a good metal's, is left out, and so is their scattering of phonons. In our test, InAs, InSb and black phosphorus, whose calculated gaps are under 0.1 eV, came within 13% of their measured conductivities. Cu, TiC and θ-TaN came within 15% of the lattice's part in published calculations that have that scattering, but W was 4 times as high. Al was about 2 to 3.5 times as high as published even without it. TiN, HfN, TaC and NbC, which were checked for their high values, were 4 to 9 times as high as published lattice parts.", "The strongest bonds set the cubic forces' share, which says little of a loosely held atom.", "The carriers' medians are weighted by the heat that each mode carries, and that of the free path needn't be the product of the other two. These medians follow whichever modes still carry the heat, so more scattering can raise them.", "Branches are counted from the lowest at each wavevector.", "The phonons' mesh has 1,350 wavevectors, and a listed mode's share of the heat is that of all its equivalent wavevectors together. The modes nearest Γ also stand for the longer waves that the mesh misses, so their shares, and those of the lowest frequencies, depend on the mesh.", "Tunnelling between branches is in the conductivity, and is left out of the shares of the heat and of the medians.", "The crystal is taken as perfectly ordered, and any mixing of its elements on one kind of site, as in a solid solution, would usually lower the conductivity, and greatly if their masses differ widely.", "An element's sites are numbered in the order in which the structure lists them.", "The heat capacity and the diffusivity too are the vibrations' alone.", "The supercells' electrons are smeared by 0.2 eV, which weakens any anomaly that comes from the Fermi surface.", "Wavevectors q are in the reciprocal axes of the conventional cell.", "The values leave out spin–orbit coupling."], "caution": "The crystal's structure or ground state is in some doubt; see the notes after the results.", "values": {"conductivity_W_per_m_K": 15, "conductivity_by_axis_W_per_m_K": {"a": 13, "b": 14, "c": 19}, "isotopically_pure_conductivity_W_per_m_K": 15, "conductivity_in_100_nm_grains_W_per_m_K": 9.3, "conductivity_by_axis_within_one_100_nm_grain_W_per_m_K": {"a": 9.3, "b": 5.1, "c": 14}, "frequency_below_which_heat_is_carried_in_100_nm_grains_cm-1": {"50%": 104, "90%": 281}, "percent_of_heat_by_the_lowest_three_branches_in_100_nm_grains": 44, "lattice_thermal_diffusivity_mm2_per_s": 5.6, "isochoric_heat_capacity_MJ_per_m3_K": 2.75, "heat_carriers": {"median_free_path_nm": 40, "median_speed_km_per_s": 3.0, "median_lifetime_ps": 15, "percent_of_heat_capacity_that_carries_half_the_heat": 1.8}, "frequency_below_which_heat_is_carried_cm-1": {"50%": 73, "90%": 214}, "percent_of_heat_by_frequency_cm-1": {"0 to 50": 36, "50 to 100": 29, "100 to 150": 16, "150 to 200": 8, "200 to 250": 4, "250 to 300": 2, "300 to 350": 2, "over 350": 3}, "percent_of_heat_by_branch": {"1": 12, "2": 29, "3": 20, "4": 12, "5": 5, "6": 6, "7 to 24": 16}, "modes_that_carry_the_most_heat": [{"branch": 2, "at": "q = (0, 1/5, 0)", "equivalent_wavevectors": 2, "frequency_cm-1": 18, "speed_km_per_s": 3.0, "lifetime_ps": 1000, "percent_of_heat": 6.7}, {"branch": 3, "at": "q = (0, 1/5, 0)", "equivalent_wavevectors": 2, "frequency_cm-1": 37, "speed_km_per_s": 6.0, "lifetime_ps": 160, "percent_of_heat": 3.9}, {"branch": 2, "at": "q = (0, 0, 1/15)", "equivalent_wavevectors": 2, "frequency_cm-1": 23, "speed_km_per_s": 3.2, "lifetime_ps": 360, "percent_of_heat": 3.4}, {"branch": 1, "at": "q = (1/9, 0, 1/15)", "equivalent_wavevectors": 4, "frequency_cm-1": 27, "speed_km_per_s": 2.9, "lifetime_ps": 150, "percent_of_heat": 1.8}, {"branch": 3, "at": "q = (1/9, 1/5, 0)", "equivalent_wavevectors": 4, "frequency_cm-1": 44, "speed_km_per_s": 4.8, "lifetime_ps": 55, "percent_of_heat": 1.7}, {"branch": 2, "at": "q = (1/9, 0, 0)", "equivalent_wavevectors": 2, "frequency_cm-1": 14, "speed_km_per_s": 2.1, "lifetime_ps": 400, "percent_of_heat": 1.4}, {"branch": 2, "at": "q = (1/9, 1/5, 1/15)", "equivalent_wavevectors": 8, "frequency_cm-1": 37, "speed_km_per_s": 3.8, "lifetime_ps": 36, "percent_of_heat": 1.3}, {"branch": 2, "at": "q = (1/9, 1/5, 0)", "equivalent_wavevectors": 4, "frequency_cm-1": 32, "speed_km_per_s": 3.5, "lifetime_ps": 73, "percent_of_heat": 1.2}], "heat_capacity_weighted_anharmonic_linewidth_percent_of_frequency": 2.8, "cubic_forces_at_classical_thermal_displacements_percent_of_harmonic": 15, "four_phonon_percent_of_heat_carrying_phonons_scattering": 8, "tunnelling_percent_of_conductivity": 2}, "structure": {"cell": {"a": 5.648, "b": 11.21, "c": 3.03}, "sites": [["Mg", "4e", 0.25, 0.25, 0], ["Au", "2c", 0.5, 0, 0.5], ["Au", "2d", 0, 0, 0.5], ["O", "4i", 0, 0.1175, 0], ["O", "4j", 0, 0.3126, 0.5]], "relaxed_in": "r²SCAN", "starting_structure": "a calculated one from the Materials Project"}, "ground_state": {"method": "r²SCAN", "program": "dft", "energy_above_hull_meV_per_atom": 66, "magnetic_order": "none"}, "notes_on_the_results": {"notes": ["The conductivity would be 10% higher without four-phonon scattering, and 3% lower in the relaxation-time approximation.", "Our own correction for the longest sound waves, which phono3py's mesh samples poorly, gives 10% of the conductivity.", "The grains' walls are taken to scatter every phonon. The conductivity in grains includes 0.29 W/(m K) of tunnelling, which was calculated again with the walls' scattering added to the modes' widths. The values by axis within one grain include tunnelling.", "By the fitted force constants, the lowest optical mode at Γ is 74 cm⁻¹, moving the atoms mostly along c, with 95% of its kinetic energy on Au (54% on Au1 and 41% on Au2); and the lowest mode of the waves that double the cell, at q = (1/2, 1/2, 0), is 56 cm⁻¹, moving the atoms mostly along c, with 81% of its kinetic energy on Au (81% on Au2) and 14% on O (11% on O1). A mode can be low because its atoms are heavy, so these shares needn't show which atom is held most loosely.", "A separate calculation of its harmonic spectrum, by frozen waves, found no imaginary mode at its own wavevectors.", "The remaining notes are on the crystal's structure and ground state.", "The ground state's bands, in r²SCAN, touch or overlap only slightly, and that functional can close a real gap."]}, "run_times": {"this_property": ["Drawing of randomly displaced supercells: 2 s on 4 vCPUs (AMD EPYC).", "r²SCAN single point, 144 runs: from 8 s (24 atoms, 48 k-points) to 49 s (40 atoms, 100 k-points) on 16 vCPUs (AMD EPYC), summing to 40 min.", "phono3py and FourPhonon, phonon Boltzmann transport with three-phonon scattering and randomly sampled four-phonon processes, after a fit of force constants to given forces (8 atoms, 1,350 three-phonon q-points): 5.4 min on 16 vCPUs (AMD EPYC).", "Together these used 12 vCPU-hours."]}}